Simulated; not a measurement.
{"formula": "WSe2", "space_group": "P6_3/mmc", "property": "a dopant's or impurity's charge states, levels and formation energy", "of": {"defect": "interstitial Cl"}, "series": ["Guests between the atoms in WSe2 (P6_3/mmc)", "Cl between the atoms in different crystals"], "results": {"r²SCAN+rVV10": {"method": {"name": "r²SCAN+rVV10 supercell at one k-point, searched from several starting structures in PBEsol, corrected for its size, and set against HSE06's band edges, with the energies of the states that are stable or nearly so from a larger supercell of 114 atoms at four k-points", "program": "VASP 6.6.1 for the supercells and the alignment of the band edges, and our DFT code for the host's permittivities, gap in HSE06 and competing phases, with our own scripts for the search, the relaxations and the size correction", "known_error": "As it's run here, against 10 measured levels of interstitials (all in Si or Ge), this method was 0.08 eV off on average, or 7% of the gap (18% at worst), where guessing mid-gap is 27% off. Any that it didn't find in the gap (2) count as at its edge. That passed our mark. The tests of the method as it's run here weren't blind: the calculation, and our rules for which values count, were refined after results on those cases had been seen, though nothing was fitted to them. Formation energies were checked only for 8 interstitial 3d metals in Si, and were 0.43 eV (16%) from measured ones on average, and mostly too low.", "formation_energies": "They are VASP's, all lowered by 0.02 eV, which is our DFT code's difference from it on single points at a charge of −1, each with its own elements. That is because VASP's PAW files here are lighter."}, "values": {"host_band_gap_in_HSE06_eV": 1.5, "stable_charges": [1, -1], "transition_levels": [{"charges": "+1/-1", "above_valence_band_eV": 0.23, "below_conduction_band_eV": 1.27}], "formation_energy_with_fermi_level_at_valence_band_top_eV": {"+1": 3.5, "-1": 3.96}, "formation_energy_with_fermi_level_in_mid_gap_eV": 3.2, "growth_for_these_energies": {"favours_the_defect": "most", "chemical_potentials_from_elements_at_0_K_eV": {"Cl": -1.2}, "in_equilibrium_with": ["Cl₂ gas at 1000 K and 1 bar"]}}, "bader_charges": {"method": "Bader's partition of r²SCAN+rVV10's density in our DFT code, on VASP's structures and spins, in units of e. They are usually much smaller than formal charges.", "by_the_cell's_charge": {"+1": {"guest": -0.27, "nearest_neighbours": [{"element": "Se", "count": 2, "mean_charge": -0.39, "in_the_perfect_crystal": -0.59}]}, "−1": {"guest": -0.58, "nearest_neighbours": [{"element": "Se", "count": 6, "mean_charge": -0.51, "in_the_perfect_crystal": -0.59}]}}}, "second_code": {"method": "Our DFT code repeated the stable states in r²SCAN+rVV10 as single points on VASP's structures and spins, with its own PAW files and its own energies of the elements. It then searched each for a lower electronic state, with the spin free and the atoms held. The structures, the band edges, any change in a larger supercell and any hydrogen-like estimate are taken from the first calculation, so those aren't checked.", "levels_above_valence_band": {"(+1/−1)": {"VASP_eV": 0.23, "dft_eV": 0.23, "difference_as_percent_of_the_gap": -0.1}}, "formation_energy_from_the_elements_in_mid_gap": {"VASP_eV": 2.02, "dft_eV": 2.0, "difference_as_percent": -0.9}, "search_by_charge": {"+1": "It found no state more than 0.05 eV lower.", "−1": "It found no state more than 0.05 eV lower."}}}, "HSE06": {"method": {"name": "HSE06 supercell at one k-point, with the atoms relaxed from where r²SCAN+rVV10 left them after a search in PBEsol, and corrected for its size, with r²SCAN+rVV10's changes of energy in a larger supercell of 114 atoms at four k-points", "program": "Our DFT code, after the semilocal runs in VASP 6.6.1, with our own scripts for the search, the relaxations and the size correction", "known_error": "As it's run here, against 9 measured levels of interstitials (all in Si or Ge), this method was 0.13 eV off on average, or 12% of the gap (28% at worst), where guessing mid-gap is 26% off. Any that it didn't find in the gap (2) count as at its edge. That missed our pass mark, since it lacked over a fifth of the levels. It gave no value for 1 more. The tests of the method as it's run here weren't blind: the calculation, and our rules for which values count, were refined after results on those cases had been seen, though nothing was fitted to them."}, "values": {"host_band_gap_eV": 1.51, "stable_charges": [1, -1], "further_charges_may_be_stable": true, "transition_levels": [{"charges": "+1/-1", "above_valence_band_eV": 0.16, "below_conduction_band_eV": 1.35}]}}, "DD-RSH-CAM": {"method": {"name": "DD-RSH-CAM supercell at one k-point, with the atoms relaxed from where r²SCAN+rVV10 left them after a search in PBEsol, and corrected for its size, with r²SCAN+rVV10's changes of energy in a larger supercell of 114 atoms at four k-points", "program": "Our DFT code, after the semilocal runs in VASP 6.6.1, with our own scripts for the search, the relaxations and the size correction", "known_error": "As it's run here, against 9 measured levels of interstitials (all in Si or Ge), this method was 0.23 eV off on average, or 20% of the gap (54% at worst), and mostly too high, where guessing mid-gap is 26% off. Any that it didn't find in the gap (2) count as at its edge. That missed our pass mark, since it lacked over a fifth of the levels. It gave no value for 1 more. The tests of the method as it's run here weren't blind: the calculation, and our rules for which values count, were refined after results on those cases had been seen, though nothing was fitted to them."}, "values": {"host_band_gap_eV": 1.51, "stable_charges": [1, -1], "transition_levels": [{"charges": "+1/-1", "above_valence_band_eV": 0.21, "below_conduction_band_eV": 1.3}]}}}, "agreement": "The functionals r²SCAN+rVV10, HSE06 and DD-RSH-CAM agree that this defect can turn positive (a donor level) or negative (an acceptor level), and that it is stable at a charge of +1 and −1. A level counts here however deep it is, and needn't dope the crystal. Further charges may be stable in HSE06. The one level that can be compared is (+1/−1): r²SCAN+rVV10, HSE06 and DD-RSH-CAM put it 15%, 11% and 14% of the way up their gaps, and differ by 4% of the gap. These results aren't independent: the hybrids start from r²SCAN+rVV10's structures and spins, or from each other's, and try no other charge, and r²SCAN+rVV10 takes HSE06's band edges.", "formation_energy_from_the_elements_in_mid_gap": {"about": "The guest comes from its element at 0 K, and any atom that it replaces returns to its own, so no compound limits their chemical potentials. The Fermi level is in the middle of HSE06's gap, and each method has its own lowest charge there. The elements have r²SCAN's structures and magnetic orders in each method, but for weak moments and moves worth under 0.05 eV, and any change that r²SCAN found in a larger supercell is added in each. Unless it's noted otherwise, the r²SCAN and rev-vdW-DF2 values are VASP's, shifted by our DFT code's difference from it on single points in r²SCAN. The HSE06 value comes from the same code and supercells as its levels, with no dispersion forces. The rev-vdW-DF2 value comes from single points in VASP on r²SCAN's structures and spins, at each charge within 0.5 eV of the lowest in r²SCAN. HSE06's and rev-vdW-DF2's formation energies haven't been checked against measurements.", "r²SCAN+rVV10": {"program": "VASP, shifted towards our DFT code", "charge": -1, "energy_eV": 2.0}, "HSE06": {"program": "our DFT code", "charge": -1, "energy_eV": 2.3, "by_charge_with_fermi_level_at_valence_band_top_eV": {"+1": 2.74, "−1": 3.05}}, "rev-vdW-DF2": {"program": "VASP, shifted towards our DFT code", "charge": -1, "energy_eV": 1.8}, "agreement": {"on_the_sign": "they agree", "spread_eV": 0.5, "spread_as_percent_of_the_mean_size": 25}}, "explaining_quantities": {"about": "These are for the first supercell, and the charges that came out stable, except those whose energy is only an estimate. Each functional relaxes from the last one's structure, and stops once it's predicted to gain under 8 meV more (16 in r²SCAN, after its first step), so distances may be a few hundredths of an Å off its own minimum, or still the last one's. One k-point can split bonds that should be equal, by as much as 6% for a soft centre in a narrow gap, and so a splitting of that size doesn't show a real distortion. A guest's move off its site may be false too. Orbitals are Kohn–Sham ones at the supercell's one k-point, which misses the band edges, and count from that functional's own valence-band top with no correction for the cell's charge, so they aren't transition levels. The nearest atoms needn't all be bonded.", "host_band_edges_on_r²SCAN+rVV10's_structure_with_the_mean_potentials_aligned": {"r²SCAN+rVV10": {"valence_band_top_eV": 0.0, "conduction_band_bottom_eV": 1.12}, "HSE06": {"valence_band_top_eV": -0.2, "conduction_band_bottom_eV": 1.3}}, "host_static_permittivity_in_r²SCAN_principal_values": [6.3, 14.6, 14.6], "r²SCAN+rVV10": {"moments_and_shares": "within VASP's atomic spheres", "by_charge": {"+1": {"nearest_atoms_Å": {"Se": [2.25, 2.34, 3.08, 3.08]}, "largest_move_of_a_host_atom_Å": 0.47, "the_cell's_moment_μB": 0, "highest_filled_orbital": {"eV": -0.2, "percent_on_the_guest": 0}, "lowest_empty_orbital": {"eV": 0.84, "percent_on_the_guest": 20}}, "-1": {"nearest_atoms_Å": {"Se": [2.71, 2.71, 2.71, 2.71, 2.72, 2.72]}, "largest_move_of_a_host_atom_Å": 0.24, "the_cell's_moment_μB": 0, "highest_filled_orbital": {"eV": -0.15, "percent_on_the_guest": 4}, "lowest_empty_orbital": {"eV": 1.45, "percent_on_the_guest": 0}}}}, "HSE06": {"moments_and_shares": "Hirshfeld's and Voronoi's, in our DFT code", "by_charge": {"+1": {"nearest_atoms_Å": {"Se": [2.24, 2.33, 3.08, 3.09]}, "largest_move_of_a_host_atom_Å": 0.46, "the_cell's_moment_μB": 0, "highest_filled_orbital": {"eV": -0.22, "percent_on_the_guest": 0}, "lowest_empty_orbital": {"eV": 1.21, "percent_on_the_guest": 19}}, "-1": {"nearest_atoms_Å": {"Se": [2.71, 2.72, 2.72, 2.72, 2.72, 2.72]}, "largest_move_of_a_host_atom_Å": 0.24, "the_cell's_moment_μB": 0, "highest_filled_orbital": {"eV": -0.18, "percent_on_the_guest": 2}, "lowest_empty_orbital": {"eV": 1.88, "percent_on_the_guest": 0}}}}, "DD-RSH-CAM": {"moments_and_shares": "Hirshfeld's and Voronoi's, in our DFT code", "by_charge": {"+1": {"nearest_atoms_Å": {"Se": [2.24, 2.33, 3.08, 3.09]}, "largest_move_of_a_host_atom_Å": 0.46, "the_cell's_moment_μB": 0, "highest_filled_orbital": {"eV": -0.21, "percent_on_the_guest": 0}, "lowest_empty_orbital": {"eV": 1.28, "percent_on_the_guest": 18}}, "-1": {"nearest_atoms_Å": {"Se": [2.71, 2.71, 2.71, 2.71, 2.72, 2.72]}, "largest_move_of_a_host_atom_Å": 0.23, "the_cell's_moment_μB": 0, "highest_filled_orbital": {"eV": -0.17, "percent_on_the_guest": 2}, "lowest_empty_orbital": {"eV": 1.88, "percent_on_the_guest": 0}}}}}, "structure": {"host": {"relaxed_in": "r²SCAN+rVV10", "relaxed_by": "our DFT code", "cell": {"a": 3.3, "c": 13.151}, "sites": [["W", "2c", "1/3", "2/3", 0.25], ["Se", "4f", "1/3", "2/3", 0.6234]], "starting_structure": "a measured one from the Crystallography Open Database"}, "defect_in_r²SCAN+rVV10": {"supercell_vectors_Å": [[9.9, 0.0, 0.0], [4.95, 8.574, 0.0], [0.0, 0.0, 13.151]], "the_16_nearest_atoms_from_the_guest_by_charge_Å": {"+1": [["Se", 0.05, -0.92, -2.06], ["Se", 0.01, 1.06, 2.08], ["Se", -1.63, -1.84, 1.85], ["Se", -1.59, 1.97, -1.76], ["Se", 1.66, -1.84, 1.84], ["Se", 1.7, 1.97, -1.75], ["W", 0.06, 1.09, -3.47], ["W", 0.02, -0.93, 3.55], ["Se", -3.24, -0.91, -1.71], ["Se", 3.35, -0.91, -1.71], ["Se", -3.28, 1.04, 1.8], ["Se", 3.32, 1.04, 1.8], ["W", -1.68, -1.9, -3.44], ["W", 1.8, -1.91, -3.43], ["W", -1.71, 2.03, 3.52], ["W", 1.73, 2.02, 3.51]], "-1": [["Se", 0.0, -1.98, 1.85], ["Se", 0.0, 1.98, -1.85], ["Se", -1.72, 1.0, 1.85], ["Se", 1.72, -0.99, -1.85], ["Se", -1.73, -1.0, -1.85], ["Se", 1.73, 1.0, 1.85], ["W", 1.65, -0.95, 3.45], ["W", 0.0, -1.91, -3.45], ["W", -1.65, 0.95, -3.45], ["W", 0.0, 1.91, 3.45], ["W", -1.66, -0.95, 3.45], ["W", 1.66, 0.96, -3.45], ["Se", -3.29, -1.89, 1.76], ["Se", 3.29, -1.89, 1.76], ["Se", -3.29, 1.89, -1.76], ["Se", 3.29, 1.9, -1.76]]}}}, "notes": {"on all the methods": ["Charges from +1 to −1 were calculated, in a supercell of 54 atoms whose images lie 9.9 Å apart. There, at one mean-value k-point, away from Γ, VASP relaxed 38 defect structures with PBEsol, and then, with r²SCAN+rVV10, the best at each charge that the defect held. A relaxation stops, often at its first step in the second functional, once it is predicted to gain under 4 meV more in the first or 8 meV in the second (16 after its first step), and that gain is counted. One that runs out of steps may have up to 50 meV left. The size correction (after Kumagai and Oba) uses a static permittivity of 6.4 to 14.6 by axis. That correction takes the crystal as uniform, and served for the search's comparisons of sites, structures and spins in PBEsol and r²SCAN+rVV10, and for relaxation energies. For the formation energies and levels it was then replaced, in each functional and supercell, by a like correction for a Gaussian charge in a stack of dielectric slabs, one for each layer, with 0.7 Å of vacuum between them and the same overall permittivities. That includes a dipole across the nearest gap between layers, whose size was matched to the far atoms' potentials. None of the tests against measurements used the slabs. Of the structures in PBEsol, 24 began from random places, at charges of +1 and −1, and one of these came to no usable end. Where PBEsol left other forms near the best there, the lowest few were relaxed in r²SCAN+rVV10 too. Last, one in PBEsol began from the best structure of a nearby charge. That stage, with its finds carried to nearby charges, lowered the first supercell's own state by 0.10 eV at +1.", "Each layer's mean position in its plane was held, since in a supercell one defect can make whole layers slide, as it couldn't in a large crystal.", "Only its likeliest places and some random ones were calculated, so a lower one may have been missed.", "A guest that takes a host atom's site, and leaves that atom between the others, can count as this defect too, but the search often misses such forms. The values aren't compared with those of the two as separate defects, which may cost less.", "Only the nearest neighbours are listed, so longer bonds may be left out.", "Every value leaves out spin–orbit coupling, which in r²SCAN+rVV10 narrows the host's gap by 0.08 eV (7%).", "The host was relaxed with its symmetry kept. On a coarser k-mesh that both codes took, VASP's gap with the supercell's PAW files differs from our DFT code's in HSE06 by +0.019 eV (+1.3%), and in DD-RSH-CAM by +0.040 eV (+2.7%).", "DD-RSH-CAM's share of exact exchange comes from the electronic permittivity in r²SCAN, and wasn't made self-consistent. Fitted to the screening in the random-phase approximation on r²SCAN's bands, its inverse range is 1.36 Å⁻¹.", "The search can still miss a lower structure. In 91 settled defects of a random sample, twelve further random starting structures at each charge that they held lowered the least energy at some Fermi level by over 0.1 eV in 11, in r²SCAN's first supercell. The median of those falls was 0.4 eV (17% of the gap), and the largest 1.9 eV. Counting unstable charges too, 27 of 424 states fell by over 0.1 eV. This record's values include no such further random structures.", "At a charge of +1, the stage with random starts replaced the search's earlier state, for a gain of under 0.5 eV. That earlier state didn't go on to any larger supercell or hybrid, where it could be the lower. ", "To scale any error here, 0.1 eV is 6.7% of this crystal's gap in HSE06. The tests and other runs of ours that the methods' notes cite mostly used earlier builds of the programs."], "on r²SCAN+rVV10": ["Aligned by the mean electrostatic potential, HSE06's valence-band top lies 0.20 eV below r²SCAN+rVV10's, and its conduction-band bottom 0.18 eV above r²SCAN+rVV10's, whose gap is 1.12 eV with the supercell's settings. Unless it is said below, a deep level stays put while those edges move, so its depth changes by that edge's shift.", "With r²SCAN+rVV10, VASP also relaxed the states that are stable or nearly so in a larger supercell, of 114 atoms whose images lie 14.4 Å apart, and corrected them likewise. That changed their energies by +0.02 eV at +1 and +0.14 eV at −1. In that cell they and the perfect crystal were last relaxed with four k-points in place of one, which by itself changed their energies by up to 0.01 eV. The results include those changes, while the structures are the first cell's. Any other charge takes the change of the nearest one that was repeated. Counting from the valence-band top, the first cell alone gave (+1/−1) at 0.17 eV. A still larger cell might move the formation energy by up to as much again, either way.", "The level (+1/−1) takes more than one electron at once (negative U), and there the charge 0 lies 0.14 eV higher by a hydrogen-like estimate.", "At a charge of −1, it has 6 Se at 2.72 Å. At a charge of +1, it has 2 Se at 2.25 to 2.34 Å.", "From its element at 0 K, whatever else that would form, it costs 1.20 eV less.", "Cl₂ is taken as no richer than at 1000 K and 1 bar, and all else is at 0 K.", "The supercell's shape and volume were held, and the strain around this Cl reaches its images, so the formation energies may be too high or too low.", "The chemical potentials rest on energies at 0 K in r²SCAN+rVV10, by our DFT code, of the elements, the host and any competing phases, each relaxed within its symmetry and searched for lower magnetic states in small cells. Those phases were picked from lists of known and predicted crystals by earlier calculations and learned potentials' estimates, so one may have been missed. Unmeasured cells that seem to be only the host with a little of the guest weren't counted."], "on HSE06": ["Our DFT code then relaxed the perfect cell and two of the defect's structures in HSE06, on the same lattice but without dispersion forces. The perfect cell's atoms moved by up to 0.01 Å, which gained 0.03 eV, and the defect's structures were given the same moves beforehand. The valence-band top and the gap of 1.51 eV are HSE06's by our DFT code for the crystal's own cell, whose atoms were relaxed likewise, but on a k-mesh and with its symmetry kept. That widened the gap by 0.01 eV.", "At each structure's end our DFT code searched for a lower electronic state, with the net spin free. The atoms were held in that search, so it can miss a state that is lower only once they have moved. For the states that count it found none more than 0.03 eV lower.", "With r²SCAN+rVV10, VASP also relaxed the states that are stable or nearly so in a larger supercell, of 114 atoms whose images lie 14.4 Å apart, and corrected them likewise. That changed their energies by +0.02 eV at +1 and +0.14 eV at −1. In that cell they and the perfect crystal were last relaxed with four k-points in place of one, which by itself changed their energies by up to 0.01 eV. HSE06 wasn't run in that cell, and its energies at those charges are given the same changes. Any other charge takes the change of the nearest one that was repeated.", "As the Fermi level rises through the gap, the defect's charge goes from +1 to −1. (+1/−1) lies 0.16 eV above the valence-band top and 1.35 eV below the conduction-band bottom. It takes more than one electron at once, but there the charge 0 lies 0.07 eV higher by a hydrogen-like estimate, so near that a negative U isn't shown.", "Counting from the valence-band top, the study from r²SCAN+rVV10's energies, in HSE06's gap of 1.50 eV on r²SCAN's structure, has (+1/−1) at 0.23 eV.", "At a charge of −1, it has 6 Se at 2.72 Å. At a charge of +1, it has 2 Se at 2.24 to 2.33 Å.", "The defect's own relaxation in HSE06 gained 0.02 eV at +1 and 0.01 eV at −1."], "on DD-RSH-CAM": ["Our DFT code then relaxed the perfect cell and two of the defect's structures in DD-RSH-CAM, on the same lattice but without dispersion forces. The perfect cell's atoms moved by up to 0.01 Å, which gained 0.02 eV, and the defect's structures were given the same moves beforehand. The valence-band top and the gap of 1.51 eV are DD-RSH-CAM's by our DFT code for the crystal's own cell, whose atoms were relaxed likewise, but on a k-mesh and with its symmetry kept. That widened the gap by 0.01 eV. DD-RSH-CAM's share of exact exchange falls from 100% at short range to 8% at long range, which is the inverse of the crystal's electronic permittivity, and is half way between at 0.4 Å. Where a band edge is made of d levels whose shell isn't full, DD-RSH-CAM's gap can be far too wide: by 1 to 3 eV in the monoxides from MnO to NiO (Liu et al., 2020, J. Phys.: Condens. Matter 32, 015502). In our tests it is 0.7 eV too wide in TiO₂, whose shell is empty, and in LiCoO₂, whose cobalt has no moment, it is 6.5 eV where HSE06 gives 4.2.", "At each structure's end our DFT code searched for a lower electronic state, with the net spin free. The atoms were held in that search, so it can miss a state that is lower only once they have moved. For the states that count it found none more than 0.03 eV lower.", "With r²SCAN+rVV10, VASP also relaxed the states that are stable or nearly so in a larger supercell, of 114 atoms whose images lie 14.4 Å apart, and corrected them likewise. That changed their energies by +0.02 eV at +1 and +0.14 eV at −1. In that cell they and the perfect crystal were last relaxed with four k-points in place of one, which by itself changed their energies by up to 0.01 eV. DD-RSH-CAM wasn't run in that cell, and its energies at those charges are given the same changes. Any other charge takes the change of the nearest one that was repeated.", "As the Fermi level rises through the gap, the defect's charge goes from +1 to −1. (+1/−1) lies 0.21 eV above the valence-band top and 1.30 eV below the conduction-band bottom. It takes more than one electron at once (negative U), and there the charge 0 lies 0.11 eV higher by a hydrogen-like estimate.", "Counting from the valence-band top, the study from r²SCAN+rVV10's energies, in HSE06's gap of 1.5 eV, has (+1/−1) at 0.23 eV. That puts (+1/−1) 1.27 eV below HSE06's conduction-band bottom.", "At a charge of −1, it has 6 Se at 2.72 Å. At a charge of +1, it has 2 Se at 2.24 to 2.33 Å.", "The defect's own relaxation in DD-RSH-CAM gained 0.02 eV at +1 and 0.01 eV at −1."]}, "run_times": ["HSE06 single point, with a search for lower states, in our DFT code (54 atoms): 368 s on 8 vCPUs (AMD EPYC).", "HSE06 relaxation, with a search for lower states, in our DFT code, 3 runs (54 to 55 atoms): 244 to 1,161 s each on 8 vCPUs (AMD EPYC, Intel Xeon).", "HSE06 band edges of the host in our DFT code, 2 runs (6 atoms): 6 to 14 s each on 16 vCPUs (Intel Xeon).", "HSE06 relaxation of the host's own cell in our DFT code (6 atoms): 26 s on 8 vCPUs (Intel Xeon).", "DD-RSH-CAM single point, with a search for lower states, in our DFT code (54 atoms): 494 s on 8 vCPUs (AMD EPYC).", "DD-RSH-CAM relaxation, with a search for lower states, in our DFT code, 3 runs (54 to 55 atoms): 285 to 854 s each on 8 vCPUs (AMD EPYC).", "DD-RSH-CAM band edges of the host in our DFT code, 2 runs (6 atoms): 10 to 19 s each on 16 vCPUs (Intel Xeon).", "DD-RSH-CAM relaxation of the host's own cell in our DFT code (6 atoms): 17 s on 8 vCPUs (Intel Xeon).", "HSE06 single point of a reference in our DFT code (2 atoms): 5 s on 8 vCPUs (AMD EPYC).", "r²SCAN+rVV10 single point, with a search for lower states, in our DFT code, 3 runs (54 to 55 atoms): 91 to 150 s each on 8 vCPUs (AMD EPYC).", "r²SCAN+rVV10 single point of a reference in our DFT code (2 atoms): 4 s on 8 vCPUs (AMD EPYC)."]}